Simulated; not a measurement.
{"formula": "Cu3O2F2", "space_group": "P2_1/c", "property": "altermagnetism and spin splitting", "method": {"name": "r²SCAN+U (U = 3 eV on Cu)", "program": "dft", "known_error": "Its classing of a given order agreed with a second analysis for all 137 antiferromagnets in our tests, so it is as sure as the calculated order and structure."}, "notes": ["These values belong to the calculated collinear order, which may well not be the real one, and another order would have others.", "The remaining notes are on the crystal's structure and ground state.", "In our tests on ten oxides and oxychlorides of divalent Cu, the gap in r²SCAN with a U missed measured ones by 0.4 eV on average, and was from 1.0 too narrow to 0.4 too wide.", "r²SCAN+U can choose the wrong magnetic order, or give one to a crystal that really has none."], "structure": {"cell": {"a": 5.599, "b": 6.041, "c": 5.28, "beta": 116.44}, "sites": [["Cu", "2a", 0, 0, 0], ["Cu", "4e", 0.4633, 0.1157, 0.7507], ["O", "4e", 0.3183, 0.1275, 0.0256], ["F", "4e", 0.2304, 0.621, 0.8777]], "relaxed_in": "r²SCAN+U (U = 3 eV on Cu)", "starting_structure": "a calculated one from the Materials Project"}, "values": {"is_altermagnet": false, "largest_spin_moment_within_a_sphere_μB": 0.71, "best_other_order_less_best_altermagnet_meV_per_magnetic_atom": -2.2}, "ground_state": {"method": "r²SCAN+U", "program": "dft", "energy_above_hull_meV_per_atom": 33, "magnetic_order": "antiferromagnetic"}, "notes_on_the_results": {"notes": ["In the calculated order, spins are parallel out to 2.78 Å, and opposed in all of the Cu2–Cu2 pairs at 2.84 Å and in none at 3.05 Å. An element's sites are numbered as they come in the structure. The real crystal's pattern can be another.", "It isn't an altermagnet, since a translation takes one spin's atoms to the other's, which makes the two spins' bands the same at every k-point. Of the orders that were searched, the best altermagnet lies 2.2 meV per Cu higher. That compares the best order of each sort on the structure and k-points of the search's rougher runs, and so leaves out what each gains by relaxing."]}}